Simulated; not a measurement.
{"formula": "TcP3", "space_group": "Pnma", "property": "Seebeck coefficient against doping and temperature", "of": {"carriers": "holes"}, "method": {"name": "Boltzmann equation at a constant relaxation time, on HSE06's bands with spin–orbit coupling, as our own script fitted them to its levels and r²SCAN's", "program": "The DFT code and BoltzTraP2 26.3.1", "known_error": "In our tests on 16 doped crystals with gaps under 1 eV in r²SCAN, it missed 66 measured coefficients by 20 μV/K in the median, and nine in ten by under 70. Our checks add no k-points between the lines that a note describes, so a value can occasionally be off by several times what they show, above all where many bands cross near an edge, as in a supercell."}, "notes": ["Each mass is that of one parabolic band with as many holes and the same conductivity or Seebeck coefficient. Those are of the holes alone, and count the undoped crystal's own among them.", "The values without an axis are for grains of all orientations side by side.", "While one sign of carrier conducts, the coefficient depends on how the relaxation time changes with energy, and not on its length. The second set of values has scattering in proportion to the density of states, which in doped crystals missed measurements by more, nearly always falling short, and sometimes had the wrong sign.", "Doping only moves the Fermi level in the static crystal's bands, which is crude at 10²¹ per cm³. Phonon drag and polarons are left out, and whether the crystal can be so doped or so heated isn't calculated."], "caution": "Some of these results are doubtful; see the notes after them.", "structure": {"cell": {"a": 15.386, "b": 3.118, "c": 5.14}, "sites": [["Tc", "4c", 0.1504, 0.25, 0.1501], ["P", "4c", 0.0127, 0.25, 0.3531], ["P", "4c", 0.2934, 0.25, 0.9788], ["P", "4c", 0.3817, 0.25, 0.322]], "relaxed_in": "r²SCAN", "starting_structure": "a calculated one from the Materials Project"}, "values": {"net_doping_per_cm3": [1e+18, 1e+19, 1e+20, 1e+21], "seebeck_coefficient_microvolt_per_K": {"300 K": [544, 348, 170, 64], "600 K": [654, 458, 267, 113], "900 K": [260, 508, 326, 152]}, "seebeck_coefficient_with_scattering_by_density_of_states_microvolt_per_K": {"300 K": [463, 271, 108, 31], "600 K": [575, 379, 192, 61], "900 K": [170, 429, 252, 95]}, "seebeck_coefficient_by_axis_microvolt_per_K": {"a": {"300 K": [530, 334, 156, 54], "600 K": [630, 433, 242, 90], "900 K": [229, 478, 297, 126]}, "b": {"300 K": [598, 404, 228, 75], "600 K": [711, 514, 318, 132], "900 K": [275, 548, 364, 173]}, "c": {"300 K": [538, 341, 158, 60], "600 K": [641, 445, 254, 111], "900 K": [273, 498, 317, 148]}}, "conductivity_over_relaxation_time_1e18_per_ohm_m_s": {"300 K": [0.025, 0.25, 2.3, 18], "600 K": [0.021, 0.21, 2.0, 17], "900 K": [0.039, 0.19, 1.8, 16]}, "conductivity_over_relaxation_time_by_axis_1e18_per_ohm_m_s": {"a": {"300 K": [0.028, 0.28, 2.5, 14], "600 K": [0.02, 0.2, 1.9, 13], "900 K": [0.035, 0.16, 1.5, 12]}, "b": {"300 K": [0.011, 0.11, 1.2, 19], "600 K": [0.015, 0.15, 1.6, 19], "900 K": [0.035, 0.17, 1.7, 18]}, "c": {"300 K": [0.036, 0.35, 3.2, 20], "600 K": [0.027, 0.27, 2.6, 20], "900 K": [0.047, 0.23, 2.2, 19]}}, "undoped_seebeck_coefficient_microvolt_per_K": {"600 K": -116, "900 K": -72}, "undoped_seebeck_coefficient_with_scattering_by_density_of_states_microvolt_per_K": {"600 K": -277, "900 K": -120}, "undoped_seebeck_coefficient_by_axis_microvolt_per_K": {"a": {"600 K": -194, "900 K": -86}, "b": {"600 K": -8, "900 K": -88}, "c": {"600 K": -101, "900 K": -49}}, "undoped_conductivity_over_relaxation_time_1e18_per_ohm_m_s": {"600 K": 0.00096, "900 K": 0.035}, "undoped_conductivity_over_relaxation_time_by_axis_1e18_per_ohm_m_s": {"a": {"600 K": 0.0011, "900 K": 0.032}, "b": {"600 K": 0.0006, "900 K": 0.032}, "c": {"600 K": 0.0012, "900 K": 0.043}}, "undoped_carriers_of_each_sign_per_cm3": {"600 K": 2e+16, "900 K": 8.8e+17}, "fermi_level_below_the_valence_band_top_eV": {"300 K": [-0.09, -0.03, 0.04, 0.19], "600 K": [-0.26, -0.14, -0.01, 0.17], "900 K": [-0.41, -0.27, -0.08, 0.15]}, "conductivity_mass_in_electron_masses": {"300 K": [1.1, 1.1, 1.2, 1.6], "600 K": [1.4, 1.4, 1.4, 1.6], "900 K": [1.5, 1.5, 1.6, 1.7]}, "seebeck_mass_in_electron_masses": {"300 K": [1.5, 1.5, 1.6, 2.2], "600 K": [1.8, 1.8, 1.8, 2.1], "900 K": [1.9, 1.9, 1.9, 2.1]}, "highest_power_factor_over_relaxation_time_1e10_W_per_m_K2_s": {"300 K": 7.4, "600 K": 22, "900 K": 38}, "doping_at_that_power_factor_per_cm3": {"300 K": 1e+21, "600 K": 8e+20, "900 K": 1e+21}, "seebeck_coefficient_at_that_power_factor_microvolt_per_K": {"300 K": 65, "600 K": 124, "900 K": 152}, "with_a_coefficient_of_at_least_100_microvolt_per_K": {"highest_power_factor_over_relaxation_time_1e10_W_per_m_K2_s": {"300 K": 7.0}, "doping_at_that_power_factor_per_cm3": {"300 K": 2e+20}, "seebeck_coefficient_at_that_power_factor_microvolt_per_K": {"300 K": 117}}, "gap_of_these_bands_eV": 0.9}, "ground_state": {"method": "r²SCAN", "program": "dft", "energy_above_hull_meV_per_atom": 0, "magnetic_order": "none"}, "notes_on_the_results": {"notes": ["The bands are r²SCAN's, corrected by a fit to HSE06's own levels at 38 k-points. Near the edges the fit misses a point that is left out of it by about 6 meV, on average.", "The bands have a gap of 0.90 eV, against a gap of 0.48 eV in r²SCAN with spin–orbit coupling.", "The sums count the calculated bands' states within 1.2 eV of the band edges, with BoltzTraP2's limit on the Fermi function's argument (fd._FD_XMAX) set to 60. For the second set, our script finds the mean squared velocity at each energy in bins of 0.005 meV, on up to eight randomly shifted k-meshes.", "BoltzTraP2 interpolated the bands from 524 k-points that symmetry leaves distinct, and misses further points near the edges by about 2 meV. The crystal's lattice planes lie up to 15.4 Å apart, so each k-point near a band edge was put on a line of 16 across the zone, at right angles to those planes. As a check, the sums were repeated with lines of half as many, and with a Fourier series that is smoother from one line to the next, each time with other random shifts. That changes the given tables of Seebeck coefficients and conductivities by 3% or less, with a coefficient's size taken as at least 86 μV/K and at most 500.", "The undoped crystal's own electrons and holes change the coefficient by 10 μV/K or more up to 10¹⁹ per cm³ at 900 K, and the second set's often at heavier doping and lower temperature too. Those values hang on the gap, and on giving electrons and holes the same relaxation time.", "The undoped values hang on the gap, and the coefficient above all on the assumption that electrons and holes have the same relaxation time. At 600 K they hold only for a perfect crystal, since a real one's defects can outnumber so few carriers. At 300 K so few carriers cross the gap that they aren't given.", "The highest power factor is sought among the dopings of 10¹⁷ to 10²¹ per cm³ that give the coefficient the carriers' own sign, and leave the Fermi level within 0.5 eV of the gap. At 900 K it is still rising at one of those limits. At 300 K its coefficient is under 100 μV/K in size, so the carriers' own conduction of heat would leave a poor thermoelectric.", "The remaining notes are on the crystal's structure and ground state.", "Learned potentials relaxed some other structures of this formula and put them higher, and DFT didn't calculate them, so one may still be lower.", "At its size, the gap in r²SCAN is typically 20 to 40% too narrow, by our tests, and can be under half the real one."]}, "run_times": {"this_property": ["r²SCAN+SOC single point with band energies, 7 runs (16 atoms, 80 k-points): from 16 s (bands at 2 k-points) to 43 s (bands at 62 k-points) on 16 vCPUs (Intel Xeon), summing to 3.7 min.", "Gaussian-process model of a hybrid's correction to the bands, 3 runs: 1 s each on 4 vCPUs (AMD EPYC), summing to 3 s.", "HSE06+SOC single point with band energies, 2 runs (16 atoms, 18 k-points, light settings): 2.5 min (bands at 12 k-points) and 3.1 min (bands at 18 k-points) on 16 vCPUs (Intel Xeon).", "r²SCAN+SOC single point with band energies, 4 runs (16 atoms, 80 k-points): from 79 s to 96 s (both of those: bands at 92 k-points) on 16 vCPUs (Intel Xeon), summing to 5.6 min.", "BoltzTraP2, band interpolation and Boltzmann transport, 3 runs (16 atoms, 11 bands): from 14 s (290 irreducible k-points) to 27 s (524 irreducible k-points) on 4 vCPUs (AMD EPYC), summing to 64 s.", "Together these used 4.0 vCPU-hours."]}}